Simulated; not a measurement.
{"formula": "CrUS3", "space_group": "Pnma", "property": "orbital make-up of the electronic states", "method": {"name": "r²SCAN, with Löwdin's projections of the states", "program": "our DFT code", "known_error": "In our tests on 61 crystals, our DFT code and VASP agreed within 0.05 eV on a centre and 1 point on a share nine times in ten, but another choice of orbitals often changes a share by 10 to 60% of itself, and typically moves a centre by 0.1 eV, or by 0.3 for an early metal's d and 0.7 for a metal's p."}, "notes": ["Our DFT code projects the states on free atoms' orbitals, made orthogonal by Löwdin's method, and our own script averages over energy, so counts and shares are approximate.", "A shell's centre is the mean energy of the middle 80% of its filled states, over all its element's atoms, and its marks are the means around their 10% and 90% points. Its count includes its share of the bonds, so a formally empty shell has one too.", "Energies are from the Fermi level, and states are counted down to −12 eV, or −17 for Cr 3d, U 6d and S 3p. A shell may have gaps between its marks, so its centre is a mean and needn't be a level. Weight in a distant band can pull a mark far out, and the centre too.", "In reality the 5f states of U are much changed by spin–orbit coupling and by correlation, which are left out, so their figures are only a rough guide.", "Densities of states are of both spins, and are converged to about 5%, except beside narrow peaks and in dips. Those at the Fermi level are averaged over about 0.1 eV, so beside a steep edge they take in its tail.", "The rest of the states lies in shells that aren't named, such as most elements' outer s, or in no orbital, as between the atoms. Most metals' empty p shells aren't projected on, so their neighbours' counts and shares take in part of that weight.", "The d shell of U is wide enough to take in part of the neighbours' states, so its weight in the filled states and at the Fermi level can be too high.", "The remaining notes are on the crystal's structure and ground state.", "A partly filled 5f shell has several states in r²SCAN, and a calculation can end in one that is up to 0.1 eV per atom above the lowest, with another gap and another ranking of the magnetic orders.", "The ground state's moments on uranium are the spins alone, without the orbital moments that spin–orbit coupling brings. The real moments on uranium, and their order, may be quite different, or they may vanish.", "r²SCAN puts the filled 5f levels of uranium too high and the empty ones too low, which can close a gap, and then makes its magnetic order unreliable.", "Without a U, r²SCAN can turn an insulating sulfide or selenide with moments into a metal, as r²SCAN did GaV₄S₈ in our tests, though most such metals had no gap in HSE06 either.", "r²SCAN can give a metal moments that are too large, or that the real one lacks, and can choose the wrong order."], "values": {"filled_shells": {"Cr 3d": {"electrons_per_atom": 4.7, "centre_eV": -2.8, "lower_mark_eV": -5.5, "upper_mark_eV": -1.0}, "U 6d": {"electrons_per_atom": 2.2, "centre_eV": null, "lower_mark_eV": null, "upper_mark_eV": -2.5}, "U 5f": {"electrons_per_atom": 3.0, "centre_eV": -0.91, "lower_mark_eV": -3.3, "upper_mark_eV": -0.2}, "S 3p": {"electrons_per_atom": 4.6, "centre_eV": -3.95, "lower_mark_eV": -5.8, "upper_mark_eV": -2.1}}, "mean_states_per_eV_per_atom_in_ranges_from_the_fermi_level": {"−1.5 to 0 eV": 0.47, "−0.3 to 0 eV": 0.58, "0 to 0.3 eV": 0.54, "0 to 1.5 eV": 0.84}, "shares_at_the_fermi_level_percent": {"U 5f": 62, "Cr 3d": 18, "S 3p": 13, "U 6d": 4, "the rest": 3}}, "structure": {"cell": {"a": 7.094, "b": 8.977, "c": 6.215}, "sites": [["Cr", "4a", 0, 0, 0], ["U", "4c", 0.1134, 0.25, 0.4524], ["S", "4c", 0.464, 0.25, 0.6328], ["S", "8d", 0.1816, 0.5569, 0.6716]], "relaxed_in": "r²SCAN", "starting_structure": "a measured one from the Crystallography Open Database"}, "ground_state": {"method": "r²SCAN", "program": "our DFT code", "energy_above_hull_meV_per_atom": 0, "magnetic_order": "ferromagnetic"}, "notes_on_the_results": {"notes": ["Part of U 6d lies far down, among the s bands, which pull its lower mark down to −13.6 eV, and can pull its centre too, which comes out at −5.89 eV, so neither is given as a value.", "Within 1.5 eV of the Fermi level the density of states, per eV and atom and averaged over about 0.1 eV, is highest (1.65) at −0.65 eV. It stays above half of that from −0.72 to −0.53 eV. Unaveraged, it is under 0.002, as in a gap or a very light band, from about −1.23 to −0.73 eV."]}, "run_times": {"this_property": ["Our DFT code, r²SCAN single point with density of states (20 atoms, 120 k-points, 880-point k-mesh for the density of states, spin-polarised): 3.5 min on 16 vCPUs (AMD EPYC)."]}}